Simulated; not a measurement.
{"formula": "Ca5Zn3", "space_group": "P4/mmm", "property": "Bader charges", "method": {"name": "r²SCAN, with Bader's analysis of the density", "program": "our DFT code", "known_error": "In our tests on over 100 crystals, our DFT code's and VASP's mean charges of an element differed by 0.01 e in the median, and by about 0.3 e at most, in perchlorates, where our DFT code's match a calculation with all the electrons."}, "notes": ["Sites are numbered by element in the order of the structure's list, and are given only where an element's atoms differ by 0.05 e or more.", "A Bader charge is not an oxidation state: in a salt it's usually smaller, and in an alloy it also counts how the atoms share the space.", "Our own script averages the atoms' charges, and gives any maximum of the density on a bond between two like atoms of a non-metal or metalloid to those atoms.", "Electrons between the atoms, as in an electride, count as an atom's unless the density has a maximum there."], "values": {"mean_charges_e": {"Ca": 1.18, "Zn": -1.96}, "charges_of_unlike_sites_e": {"Ca1": 1.29, "Ca2": 1.15, "Ca3": 1.15, "Zn1": -2.26, "Zn2": -1.81}, "mean_basin_volumes_Å3": {"Ca": 18.9, "Zn": 45.3}}, "structure": {"cell": {"a": 3.693, "c": 16.878}, "sites": [["Ca", "1a", 0, 0, 0], ["Ca", "2g", 0, 0, 0.2126], ["Ca", "2h", 0.5, 0.5, 0.3948], ["Zn", "1b", 0, 0, 0.5], ["Zn", "2h", 0.5, 0.5, 0.1085]], "relaxed_in": "r²SCAN", "starting_structure": "a calculated one from the Alexandria database"}, "ground_state": {"method": "r²SCAN", "program": "our DFT code", "energy_above_hull_meV_per_atom": 2, "magnetic_order": "none"}, "run_times": {"this_property": ["Our DFT code, r²SCAN single point with Bader charges (8 atoms, 507 k-points): 18 s on 4 vCPUs (AMD EPYC)."]}}